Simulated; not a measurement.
{"formula": "TaPd9Sn2", "space_group": "P4/mmm", "property": "electric field gradients and quadrupole couplings", "method": {"name": "r²SCAN", "program": "our DFT code", "known_error": "In our tests on 74 crystals, 83 quadrupole couplings of various elements lay typically 10% from the measured ones, and within 25% four times in five, though small ones can be far off."}, "notes": ["The gradients are for atoms at rest. Vzz is the tensor's principal value of largest size. A coupling is the size of eQVzz/h, for the isotope's tabulated quadrupole moment Q (Stone, IAEA, INDC(NDS)-0833, 2021). A site's number counts its element's sites in the structure's order.", "Spin–orbit coupling is left out, which can move the gradients at and beside Ta and Sn. In our tests it moved some heavy elements' by next to nothing, and Bi's in Bi₂Se₃ by over half."], "caution": "Some of these results are doubtful; see the notes after them.", "values": {"sites": {"Ta": {"Vzz_1e21_V_per_m2": 1.13, "asymmetry": 0.0, "isotope": "181Ta", "quadrupole_coupling_size_MHz": 86.3, "highest_NQR_line_MHz": 18.5}, "Pd1": {"Vzz_1e21_V_per_m2": -9.23, "asymmetry": 0.0, "Vzz_axis": "along c", "isotope": "105Pd", "quadrupole_coupling_size_MHz": 147, "highest_NQR_line_MHz": 44.2}, "Pd2": {"Vzz_1e21_V_per_m2": -8.07, "asymmetry": 0.24, "Vzz_axis": "at right angles to c", "isotope": "105Pd", "quadrupole_coupling_size_MHz": 129, "highest_NQR_line_MHz": 38.2}, "Pd3": {"Vzz_1e21_V_per_m2": -8.48, "asymmetry": 0.0, "Vzz_axis": "along c", "isotope": "105Pd", "quadrupole_coupling_size_MHz": 135, "highest_NQR_line_MHz": 40.6}, "Pd4": {"Vzz_1e21_V_per_m2": -9.43, "asymmetry": 0.28, "Vzz_axis": "at right angles to c", "isotope": "105Pd", "quadrupole_coupling_size_MHz": 150, "highest_NQR_line_MHz": 44.5}, "Sn": {"Vzz_1e21_V_per_m2": 0.59, "asymmetry": 0.0}}}, "structure": {"cell": {"a": 3.972, "c": 11.98}, "sites": [["Ta", "1a", 0, 0, 0], ["Pd", "1c", 0.5, 0.5, 0], ["Pd", "2e", 0, 0.5, 0.5], ["Pd", "2h", 0.5, 0.5, 0.3287], ["Pd", "4i", 0, 0.5, 0.1578], ["Sn", "2g", 0, 0, 0.3353]], "relaxed_in": "r²SCAN", "starting_structure": "a calculated one from the Alexandria database"}, "ground_state": {"method": "r²SCAN", "program": "our DFT code", "energy_above_hull_meV_per_atom": 3, "magnetic_order": "none"}, "notes_on_the_results": {"notes": ["By Löwdin's projections, Pd1's d orbitals hold 9.25 electrons, and dxy + dx²−y² − (dxz + dyz)/2 − dz² is −0.12, with z along the axis of Vzz; Pd3's d orbitals hold 9.37 electrons, and dxy + dx²−y² − (dxz + dyz)/2 − dz² is −0.05, with z along the axis of Vzz; Pd4's d orbitals hold 9.29 electrons, and dxy + dx²−y² − (dxz + dyz)/2 − dz² is −0.07, with z along the axis of Vzz. These counts move charge from anions to cations, so they compare only between sites with like neighbours, and to about 0.03 electron. A positive imbalance makes Vzz more positive, but uneven p orbitals, which aren't counted, often outweigh it.", "The gradient at Pd1, Pd2, Pd3 and Pd4 is what is left of large parts that cancel. In our repeats of gradients over 0.3 × 10²¹ V/m² that passed our other checks, our DFT code's and VASP's sizes differed by over a quarter at 3 of 36 sites of Pd and 12 of 55 of Pt.", "At Ta and Sn, a coarser mesh of k-points may change the gradient by up to a quarter, or by 0.04 × 10²¹ V/m² where it is small."]}, "run_times": {"this_property": ["Our DFT code, r²SCAN single point with electric field gradients (12 atoms, 972 k-points): 16 s on 16 vCPUs (AMD EPYC).", "Our DFT code, r²SCAN single point with electric field gradients (12 atoms, 486 k-points): 26 s on 4 vCPUs (AMD EPYC).", "Our DFT code, r²SCAN single point (12 atoms, 486 k-points): 33 s on 4 vCPUs (AMD EPYC).", "Together these used 8.2 vCPU-minutes."]}}